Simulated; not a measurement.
{"film": "amorphous In–Zn oxide (In:Zn = 1:5)", "defect": "one added H", "method": "Plane-wave PAW DFT in VASP 6.6.1, with the potentials In_d, Ga_d_GW, Zn, O and H, at 450 eV, in a periodic amorphous cell of about 72 metal atoms, made self-consistent at the one k-point (¼, ¼, ¼). Each run begins with a rough one in PBEsol, which in a charged cell gives a BRMIX warning, as it starts from neutral atoms. Every run is a single point at a structure that r²SCAN relaxed in our DFT code, in a cell that a learned potential had quenched. A defect's structure is a minimum from a search about one site. It needn't be the lowest there, nor its charge the stable one. The cell has one defect for about 100 O, and a uniform background cancels any charge. Its O are matched to the perfect film's by the least movement, which also names any vacant site, and a distance from the defect is from the nearest of that site and its H. r²SCAN and LAK are meta-GGAs, and HSE06 is a screened hybrid. A quadrupole coupling, as NMR sees it, is C_Q = eQV_zz/h, where V_zz is the largest principal value in size of the electric field gradient at the nucleus, with the atoms at rest and no spin. η is that tensor's asymmetry, from 0 to 1, and near 1 the sign of C_Q means little. Q is 2.85783 for ²H, −25.58 for ¹⁷O, 772 for ¹¹⁵In, 107 for ⁷¹Ga and 122 for ⁶⁷Zn, in mb (Pyykkö, Mol. Phys. 116, 1328, 2018), the last good to 8%. The cores are frozen, so their polarisation is left out. The atoms described are any H, any hydroxyl's O, the nearest metal to any H on metal and, where electrons are trapped, the nearby metal or pair of metals whose spheres gain most s electrons in r²SCAN. Beside an H, those must also match the metals that hold the electrons in our DFT code. If that leaves no O or no metal, the most changed one is added, which is that within 4 Å whose 1s level the defect moves most, up or down. In, Ga and Zn count as bonded to O within 2.65, 2.35 and 2.5 Å, and to H within 2.45, 2.2 and 2.25, and H to O within 1.3.", "film's_making": "The film is modelled by 6 cubic, periodic and stoichiometric cells of 150 atoms, with no surface and no hydrogen of their own. A learned potential cooled each from a melt, at 30 K/ps from 1,900 to 700 K, at no pressure. Most compositions were cooled more slowly, but those like this one then tend to crystallise. 2 more of this film's cells were dropped for beginning to crystallise. r²SCAN relaxed the cells to zero pressure, though a cube keeps a shear stress of about 1 GPa, and aged them: it put a vacancy (neutral, and +2) or a proton at each O, or a hydride beside each metal atom, relaxed, undid that and relaxed again, and kept any form that was over 0.04 eV lower with no O–O or metal–metal bond. A wider search can still find lower ones. A sputtered or ALD film isn't made so, and its structure may differ.", "known_errors": "Against PySCF's r²SCAN with all electrons in 11 small molecules, the gradients at In, Ga and Zn were on average 10 to 12% too small with the usual potentials, and 2 to 4% with semicore ones, which free the next s and p shells. With either they were about 4% too small at O, and 3% too large at H. In four cells of amorphous InGaZnO₄, semicore potentials raised In's by 10%, Ga's by 9% and Zn's by 4%. No value here is corrected for that. In five defects' cells with the usual potentials, a cutoff of 600 eV or four k-points moved an element's in r²SCAN by under 1% on average. No larger cell was tried, and no second code has repeated a film.", "lab_check": "Against seven measured couplings of Zn, Ga and O in crystalline oxides and hydroxides, r²SCAN's median miss was 20%, which misses our bar of 15%, LAK's 20% and HSE06's 18%. r²SCAN's were 20 to 26% too small at three Ga, 43% at the one Zn, and up to 17% too large at three O. With semicore potentials, which we tried afterwards, its median miss was 18%. We found none at In or H, or in a film.", "series": "Quadrupole couplings: added H atoms in amorphous In–Zn oxide (In:Zn = 1:5)", "cell": {"name": "cell 1, site 129", "atoms_with_no_defect": "In12 Zn60 O78", "side_Å": 12.31, "film's_density_g/cm³": 5.92}, "charge": "−1", "hydrogen_is": "H on metal", "atoms_within_4_Å_of_the_defect_or_described_below,_by_their_numbers_in_this_cell,_xyz_in_Å": "H 150: 0.00 0.00 0.00; Zn 43: 1.35 -0.37 -0.82; In 3: -1.34 0.98 -1.25; O 139: 0.59 1.19 -2.19; O 79: -1.95 -1.13 -1.31; O 147: 1.72 -1.51 1.27; Zn 23: 1.94 0.41 1.74; O 126: -2.28 1.23 0.84; O 144: 2.71 1.07 -0.12; O 104: 0.78 1.81 2.42; Zn 15: 1.57 2.50 -1.16; Zn 28: -1.11 2.25 2.03; O 129: -0.88 -2.87 1.29; Zn 20: -2.50 -2.23 0.29; Zn 46: 0.35 -1.96 2.71; Zn 56: 0.80 -3.30 0.35; Zn 17: -0.81 -2.24 -2.46; O 106: 2.62 -1.17 -2.10; O 94: -1.55 3.10 -0.98; O 73: 0.59 -3.26 -1.59; Zn 30: -3.20 -0.12 1.95", "about_this_form": ["This form came from a search for H on metal, which usually isn't the lowest at this charge: in r²SCAN a hydroxyl beside a metal–metal bond is often lower."], "nuclei": [{"nucleus": "²H of atom 150", "is": "an H on metal", "neighbours_(and_how_many_O_each_metal_has)": "Zn at 1.62 Å (4 O), In at 2.07 Å (5 O); nearest O at 2.56 and 2.61 Å", "C_Q_MHz": {"r²SCAN": 0.048, "LAK": 0.05, "HSE06": 0.05}, "η": {"r²SCAN": 0.54, "LAK": 0.55, "HSE06": 0.53}}, {"nucleus": "¹⁷O of atom 139", "is": "the most changed O within 4 Å", "neighbours_(and_how_many_O_each_metal_has)": "Zn at 1.94 Å (4 O), In at 2.10 Å (5 O), In at 2.16 Å (5 O), Zn at 2.21 Å (4 O)", "from_the_defect_Å": 2.56, "in_the_perfect_film": "Zn at 2.00 Å (4 O), Zn at 2.01 Å (4 O), In at 2.13 Å (5 O), In at 2.23 Å (5 O)", "moved_from_there_Å": 0.49, "in_the_perfect_film_in_r²SCAN": {"C_Q_MHz": -1.53, "η": 0.69}, "C_Q_MHz": {"r²SCAN": 3.31, "LAK": 3.05, "HSE06": 3.52}, "η": {"r²SCAN": 0.83, "LAK": 0.86, "HSE06": 0.82}}, {"nucleus": "⁶⁷Zn of atom 43", "is": "the nearest metal to an H on metal", "neighbours": "O at 1.97, 2.11, 2.21 and 2.41 Å; H at 1.62 Å; nearest metal Zn at 2.70 Å", "from_the_defect_Å": 1.62, "in_the_perfect_film": "O at 1.98, 1.99, 2.01 and 2.13 Å; nearest metal Zn at 2.64 Å", "moved_from_there_Å": 0.25, "in_the_perfect_film_in_r²SCAN": {"C_Q_MHz": 20.9, "η": 0.82}, "C_Q_MHz": {"r²SCAN": -29.8, "LAK": -30.6, "HSE06": -31.4}, "η": {"r²SCAN": 0.12, "LAK": 0.1, "HSE06": 0.1}}], "other_atoms_within_4_Å": {"columns": "the atom (and its neighbours), its distance from the defect in Å, C_Q in MHz in the perfect film in r²SCAN, the same here in r²SCAN, LAK and HSE06, and η here in r²SCAN", "rows": ["In 3 (5 O and 1 H, was 5 O) 2.07 -154 -116 -116 -125 0.04", "O 79 (InZn3) 2.61 -1.76 -1.69 -1.62 -1.76 0.83", "O 147 (Zn5) 2.62 -1.97 2.45 2.35 2.55 0.20", "Zn 23 (4 O) 2.64 23.1 18.3 18.7 18.8 0.66", "O 126 (InZn3) 2.73 -1.73 1.93 1.90 1.96 0.72", "O 144 (Zn5) 2.92 1.35 1.17 1.13 1.22 0.39", "O 104 (InZn3) 3.12 -1.60 -1.50 -1.40 -1.52 0.45", "Zn 15 (4 O) 3.17 -18.4 -22.9 -23.2 -23.9 0.47", "Zn 28 (4 O) 3.23 20.5 21.5 22.0 22.0 0.65", "O 129 (Zn4) 3.27 -2.14 -2.30 -2.16 -2.36 0.83", "Zn 20 (4 O) 3.36 -14.8 -13.6 -14.0 -14.3 0.69", "Zn 46 (4 O) 3.37 -20.7 -16.4 -16.7 -17.1 0.59", "Zn 56 (5 O) 3.42 23.0 -20.5 -20.9 -21.1 0.73", "Zn 17 (4 O) 3.42 15.7 17.2 17.5 17.5 0.88", "O 106 (Zn4) 3.55 -2.29 -2.65 -2.58 -2.72 0.46", "O 94 (InZn2) 3.60 3.50 3.56 3.39 3.70 0.90", "O 73 (Zn4) 3.68 -1.75 -1.67 -1.64 -1.70 0.62", "Zn 30 (4 O) 3.75 23.9 25.2 25.7 25.8 0.71"]}, "run_times": ["r²SCAN ground state, with core levels and field gradients, in VASP, 2 runs (150 to 151 atoms): 479 to 716 s each on 16 vCPUs (AMD EPYC).", "LAK ground state, with core levels and field gradients, in VASP (151 atoms): 296 s on 16 vCPUs (Intel Xeon).", "HSE06 ground state, with core levels and field gradients, in VASP (151 atoms): 2,557 s on 16 vCPUs (AMD EPYC)."]}